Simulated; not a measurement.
{"step": "Co(Cp)* + O* → Co(cyclo[CCHCHCHCH])* + OH*", "abbreviations": {"Cp": "cyclopentadienyl, C5H5"}, "face": "Co(0001)", "about": "Part of a network of reactions for the thermal atomic layer deposition of Co on itself. The slab was cut from the crystal at rev-vdW-DF2's lattice (a = 2.478, c = 4.003 Å), and is 6.0 Å thick, with its lowest 50% of atoms held. It's a magnet in rev-vdW-DF2, with up to 1.7 μB on an atom, and the learned potentials that proposed its structures take no spin. In rev-vdW-DF2's tests of this slab with Cl, CO and an adatom, a finer k-mesh than the energies' moved an energy of adsorption by up to 0.02 eV (1.2%), a wider cell (where the site was the same) by 0.01 eV (0.7%), and more held layers by 0.02 eV (0.9%), where the percentages are of those energies' mean size. r²SCAN+rVV10 makes the clean slab a stronger magnet than rev-vdW-DF2 does (1.80 μB an atom against 1.67), and can stand apart on it: counted from CH₄ and H₂, it puts a C atom 0.67 eV higher, against at most 0.13 on the pure metals without spin.", "method": "Plane-wave PAW DFT in our DFT code. rev-vdW-DF2 made the structures and vibrations, from starts that learned potentials proposed, and r²SCAN+rVV10, optB88-vdW and RPBE are single points on those structures. optB88-vdW is close kin to rev-vdW-DF2, so their agreement shows little, and RPBE has no dispersion, so it binds large fragments too weakly. A star marks what is adsorbed. Each fragment is alone in its cell on a clean face, where a film that grows is crowded and rough. Energies are electronic, with no zero-point energy unless they say so. The slab is Co64, with its lowest 32 atoms held, in a cell of 0.85 nm² by 22.5 Å, with a dipole correction. Its k-mesh is 2×2 shifted for structures and 3×3 shifted for energies, which are extrapolated from a Gaussian smearing of 0.2 eV. Each energy had a search for lower electronic states. rev-vdW-DF2's also tested for a magnet, and the other methods have spin only where it found one. Wavenumbers are with the slab held still, so by the reduced mass the stretch of a bond to one of its atoms is too low, by up to about half where that atom is much the lighter. Reactants and products are each at their lowest found, and apart, from runs that aren't among those timed here. Atoms count as bonded within 1.22 times the sum of their covalent radii plus 0.1 Å, and hollows of different stacking aren't told apart.", "search": "The learned potential PET-MAD began 18 scans and 40 guesses with the bonds half made, and refined the lowest, which it also tried at 24 other places. Another learned potential climbed from 32 copies of the lowest tops. DFT tried 4 of the lowest paths, and a lower one may exist. Moves between sites and conformers are taken to be faster than the step. One calculator jumped between all these structures, which is the likely cause of any warning on its trajectory's energy.", "known_errors": ["Against 15 barriers of small molecules on Ru, Rh, Ir and NiAl, derived from measurements (three are those of functionals that match molecular beams, one of them RPBE), the mean absolute error was 0.41 eV (46% of the mean size) in rev-vdW-DF2, 0.50 (55%) in r²SCAN+rVV10, 0.35 (39%) in optB88-vdW and 0.16 (18%) in RPBE. On average rev-vdW-DF2 put the 7 from the gas 0.56 eV (77%) too low, the 5 splittings on the surface 0.29 eV (31%) too low and the 3 recombinations 0.28 eV (22%) too high. In rev-vdW-DF2, 29 differences between them of over 0.2 eV (0.87 on average) were 58% off, and 86% had the right sign. So rev-vdW-DF2 missed our pass mark (0.2 eV and 25%, with differences under 50% off and 85% right in sign). RPBE met it. Trends between faces are barely tested. No measured case had a halogen, a precursor or a large ligand, or was on Mo or a silicide.", "In all 26 whole reactions that were checked against tabulated enthalpies (of metal halides, carbonyls and RuO₄), all four methods put the way from the gaseous precursor to the film too far uphill, by a mean 1.6 to 1.9 eV a molecule (47% to 57% of the mean size). Their spread doesn't show this error, and how it's shared among the steps is unknown.", "A random 162 steps were searched again on PET-MAD alone, about three times as hard and from another seed. In rev-vdW-DF2 its top was over 0.1 eV lower (about 14% of a typical barrier) in 24, and that much higher in 11. Only 10 of the lower ones were converged saddles that lead to the products, and those were at most 0.5 eV lower.", "As a test of the program alone, VASP made r²SCAN+rVV10 single points on the same structures for 1099 steps of smaller fragments without spin. Its barriers differed from our DFT code's by a mean 0.004 eV (0.6% of their mean size), and by at most 0.03."], "outcome": "The top is a saddle that was converged on DFT's forces, with a negative curvature along its mode. DFT relaxations from its two sides gave the structures before and after it. Those could stop at 0.05 eV/Å, so either may be a shelf and no true minimum.", "top_above_the_reactants_eV": {"rev-vdW-DF2": 1.46, "r²SCAN+rVV10": 1.01, "optB88-vdW": 1.55, "RPBE": 1.63, "range": "0.62 eV, 44% of their mean size (0.54 eV without RPBE)"}, "reaction_energy_eV": {"rev-vdW-DF2": 0.41, "r²SCAN+rVV10": 0.27, "optB88-vdW": 0.57, "RPBE": 1.08, "range": "0.81 eV, 139% of their mean size (0.30 eV without RPBE)", "signs": "agree"}, "rates": {"about": "By transition-state theory, at kT/h over the highest in free energy of the top and the two sides, with no tunnelling, diffusion or count of equivalent paths. Where two fragments meet, a constant is per site, and is to be multiplied by both coverages. The adsorbate's atoms vibrate harmonically on a rigid slab, with imaginary modes and those under 50 cm⁻¹ raised to that, which understates the entropy of what is loosely bound.", "°C": [200, 300, 400], "forward": {"rev-vdW-DF2_zero_point_change_to_the_top_eV": -0.18, "rev-vdW-DF2_prefactor_over_the_top_at_300_°C_per_s": "1.6e+12", "log10_rate_constant_per_s": {"rev-vdW-DF2": [-1.5, 1.0, 2.7], "r²SCAN+rVV10": [3.3, 4.9, 6.1], "optB88-vdW": [-2.5, 0.1, 2.0], "RPBE": [-3.3, -0.5, 1.4], "range": [6.6, 5.4, 4.7], "range_without_RPBE": [5.8, 4.8, 4.1]}}, "backward": {"rev-vdW-DF2_zero_point_change_to_the_top_eV": -0.08, "rev-vdW-DF2_prefactor_over_the_top_at_300_°C_per_s": "8.4e+12", "log10_rate_constant_per_s": {"rev-vdW-DF2": [2.6, 4.4, 5.7], "r²SCAN+rVV10": [6.0, 7.2, 8.0], "optB88-vdW": [3.3, 5.0, 6.2], "RPBE": [8.0, 8.9, 9.5], "range": [5.4, 4.5, 3.8], "range_without_RPBE": [3.4, 2.8, 2.3]}}}, "in_rev-vdW-DF2": {"apart": {"Co(Cp)*": "Co to 3 Co", "O*": "O to 3 Co", "Co(cyclo[CCHCHCHCH])*": "Co to 3 Co; C to 1 Co (×5)", "OH*": "O to 3 Co"}, "along_the_path": {"before": {"eV_against_the_top_on_the_structures_mesh": -1.5, "parting_C6–H7_Å": 1.09, "forming_H7–O12_Å": 2.91, "bonded": "Co to 3 Co; O to 3 Co"}, "top": {"eV_against_the_top_on_the_structures_mesh": 0.0, "parting_C6–H7_Å": 1.47, "forming_H7–O12_Å": 1.19, "bonded": "Co to 3 Co; C to 1 Co; O to 3 Co"}, "after": {"eV_against_the_top_on_the_structures_mesh": -0.28, "parting_C6–H7_Å": 2.25, "forming_H7–O12_Å": 0.98, "bonded": "Co to 3 Co; C to 1 Co; O to 2 Co"}}, "at_the_top": {"bonds_to_the_slab_Å": {"Co1–Co(s)": [2.27, 2.34, 2.34], "C6–Co(s)": [2.14], "O12–Co(s)": [1.9, 1.9, 2.2]}, "own_bonds_Å": {"Co1–C2": 2.14, "Co1–C4": 2.17, "C2–C4": 1.43, "Co1–C6": 2.22, "C4–C6": 1.45, "Co1–C8": 2.17, "C6–C8": 1.45, "Co1–C10": 2.14, "C2–C10": 1.43, "C8–C10": 1.43, "H7–O12": 1.19}, "bader_charge_e": -0.87, "bader_charges_e": {"Co1": 0.34, "C2": -0.12, "C4": -0.12, "C6": -0.36, "C8": -0.12, "C10": -0.12, "O12": -1.03}, "work_function_eV": {"clean": 5.21, "with_it": 4.5}, "d_band_centre_of_the_bonded_atoms_when_clean_eV": -1.39, "moment_of_the_cell_μB": {"clean": 106.89, "with_it": 108.64}, "largest_move_of_a_slab_atom_Å": 0.17, "wavenumbers_cm-1": "1205i 67 97 102 147 155 176 256 283 321 342 380 492 560 587 772 780 809 819 838 863 992 1007 1037 1052 1091 1178 1257 1259 1339 1366 1387 3106 3107 3132 3145", "structure_Å": "Co1 0.00 0.00 1.78; C2 -0.13 0.90 3.71; H3 0.74 1.14 4.33; C4 -0.76 1.77 2.78; H5 -0.47 2.80 2.59; C6 -1.90 1.09 2.17; H7 -3.14 1.81 1.91; C8 -1.91 -0.23 2.78; H9 -2.66 -1.00 2.59; C10 -0.84 -0.34 3.71; H11 -0.62 -1.21 4.33; O12 -4.08 2.35 1.40; Co(s) -1.36 -0.70 0.01; Co(s) 1.21 -0.70 -0.01; Co(s) -0.08 1.52 0.01; Co(s) -2.51 1.45 0.15; Co(s) -5.11 1.45 0.08; Co(s) -3.82 3.69 0.08"}}, "doubts": ["Some of these results are doubtful; see the notes after them."], "notes_on_the_results": {"doubts": ["Co(cyclo[CCHCHCHCH])* has a ring that lies on the slab, and holds its Co by only one carbon, so it's well on the way to splitting."]}, "run_times": ["a search for a fragment's poses with the learned potential PET-MAD (75 atoms): 408 s on 16 vCPUs (AMD EPYC).", "a search for a step's saddles with the learned potential PET-MAD (76 atoms): 2,089 s on 16 vCPUs (AMD EPYC).", "rev-vdW-DF2 search for a saddle and its ends in our DFT code, with the learned potential PET-MAD choosing the steps, 2 runs (76 atoms): 1,336 to 3,891 s each on 16 vCPUs (Intel Xeon).", "rev-vdW-DF2 relaxation of a slab in our DFT code (64 atoms): 82 s on 16 vCPUs (Intel Xeon).", "rev-vdW-DF2 single point on a slab in our DFT code, with a search for lower electronic states, 3 runs (64 to 76 atoms): 138 to 294 s each on 16 vCPUs (Intel Xeon).", "r²SCAN+rVV10 single point on a slab in our DFT code, with a search for lower electronic states, 2 runs (64 to 76 atoms): 241 to 584 s each on 16 vCPUs (AMD EPYC, Intel Xeon).", "optB88-vdW single point on a slab in our DFT code, with a search for lower electronic states, 2 runs (64 to 76 atoms): 276 to 277 s each on 16 vCPUs (AMD EPYC, Intel Xeon).", "RPBE single point on a slab in our DFT code, with a search for lower electronic states, 2 runs (64 to 76 atoms): 124 to 149 s each on 16 vCPUs (AMD EPYC).", "searches for saddles and their ends with a learned potential, and not DFT (76 atoms): 17 s on one shared H100.", "rev-vdW-DF2 force constants of an adsorbate by finite differences in our DFT code, 2 runs (76 atoms): 2,094 to 2,106 s each on 16 vCPUs (Intel Xeon)."]}